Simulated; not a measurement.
{"formula": "EuPaAs2", "space_group": "R-3m", "property": "relaxed structure and formation energy", "method": {"name": "r²SCAN+rVV10", "program": "dft", "known_error": "On compounds of Pa to Cm in our tests, with or without rVV10, it missed over 50 measured formation enthalpies by 0.07 to 0.08 eV per atom and 147 volumes by 2.2% on average. Its competing phases and elements may have used any of our builds. Put on one zero, their energies agreed within 0.13 meV per atom in nine of ten, but about one magnetic run in fifty ended in another state."}, "notes": ["A learned potential took the relaxation's first steps, and DFT finished it. No distortion of lower symmetry was looked for, except any that an order of spins or orbitals brings, so the crystal may be unstable against one.", "The values with spin–orbit coupling rest on a further run, with no atom moved and the spins started along c. All the others leave it out. With Pa to Cm we haven't tested the coupling's effect on the formation energy against measurement, and it can differ much between functionals and between programs.", "The hull is built from a list of measured and predicted phases of these elements, in the same method. Most of those were relaxed by a learned potential and then loosely by DFT, which in a few left the potential's cell as it was.", "In our tests the cohesive energies of Th to Cm missed by up to 1 eV per atom.", "The states at the Fermi level are averaged over about 0.1 eV.", "Our list of phases has no other structure of this formula, so none was compared.", "Few compounds of Pa have been made, so a missing competing phase is likelier than usual.", "r²SCAN can make the volume of a compound of divalent Eu 5% too small.", "A partly filled 5f shell has several states in r²SCAN, and a calculation can end in one that is up to 0.1 eV per atom above the lowest, with another gap and another ranking of the magnetic orders. In our tests, r²SCAN's volumes for metals with moments on uranium, plutonium or americium ran from 6% too small to 15% too large.", "Protactinium has no stable isotope, so this crystal is radioactive.", "r²SCAN+rVV10 can give a metal moments that are too large, or that the real one lacks, and can choose the wrong order."], "caution": "Some of these results are doubtful; see the notes after them.", "structure": {"cell": {"a": 4.178, "c": 20.694}, "sites": [["Eu", "3a", 0, 0, 0], ["Pa", "3b", 0, 0, 0.5], ["As", "6c", 0, 0, 0.2441]], "relaxed_in": "r²SCAN+rVV10", "before_relaxation": {"source": "a calculated one from the Alexandria database", "space_group": "R-3m", "cell": {"a": 4.193, "c": 20.724}, "sites": [["Eu", "3a", 0, 0, 0], ["Pa", "3b", 0, 0, 0.5], ["As", "6c", 0, 0, 0.2433]]}}, "values": {"formation_energy_eV_per_atom": -1.411, "energy_above_hull_meV_per_atom": 3, "cohesive_energy_eV_per_atom": 5.26, "band_gap_eV": 0.0, "states_at_fermi_level_per_eV_per_atom": 0.93, "unenhanced_sommerfeld_coefficient_mJ_per_K2_per_mol_of_atoms": 2.19, "density_g_per_cm3": 8.48, "volume_Å3_per_atom": 26.07, "magnetic_order": "antiferromagnetic", "kind_of_order_is_decided_in_this_method": false, "net_moment_μB_per_formula_unit": 0.0, "formation_energy_with_spin_orbit_eV_per_atom": -1.436, "band_gap_with_spin_orbit_eV": 0.0, "states_at_fermi_level_with_spin_orbit_per_eV_per_atom": 1.26, "dimensions_of_bonding": 3, "is_polar": false, "nearest_neighbours_Å": {"Pa–As": 2.9, "Eu–As": 3.04}, "neighbours": {"Eu": "6 As at 3.04 Å [EuAs₆ octahedron, angles 87 to 93°]", "Pa": "6 As at 2.90 Å [PaAs₆ octahedron]", "As": "3 Pa at 2.90 Å and 3 Eu at 3.04 Å"}, "lowest_mixture_of_other_formulas": [{"formula": "Eu2PaAs3", "space_group": "C2/m", "share_of_atoms": 0.75, "formation_energy_eV_per_atom": -1.487, "structure_is_by_analogy": true}, {"formula": "PaAs", "space_group": "Fm-3m", "share_of_atoms": 0.25, "formation_energy_eV_per_atom": -1.193, "structure_is_from": "the Materials Project"}], "energy_above_that_mixture_meV_per_atom": 3}, "notes_on_the_results": {"notes": ["Through its 6 As, Eu shares edges with 6 Eu and 6 Pa, and corners with 6 Pa. Through its 6 As, Pa shares edges with 6 Eu and 6 Pa, and corners with 6 Eu.", "The formation energy is relative to distorted bcc Eu (antiferromagnetic in r²SCAN+rVV10), tetragonal Pa and grey As.", "The relaxed crystal is itself among the listed phases, one from Alexandria.", "The moments on protactinium are the spins alone, without the orbital moment, which opposes the spin and is usually as large or larger. The real moments on protactinium, and their order, may be quite different, and in many such metals they vanish.", "The magnetic order is undecided, since the lowest states are too close to rank with confidence.", "It has no gap, as the valence and conduction bands overlap, by at least 0.21 eV. r²SCAN puts europium's filled 4f states too high, which often closes a gap. In that functional the crystal's electrons nearly fill whole bands, so the real one may well be a semiconductor. DFT can miss strong correlation in the 5f bands of protactinium, so the real states at the Fermi level may be quite different.", "Spin–orbit coupling's change in the states at the Fermi level is so large that it may come from a sharp peak in the density of states, and is then unreliable."]}, "run_times": {"relaxation_and_ground_state": ["The learned potential PET-OMat, first guess at the structure, which DFT may not use (4 atoms): 8 s on 4 vCPUs (Intel Xeon).", "r²SCAN+rVV10 single point, 15 runs (spin-polarised): from 7 s (4 atoms, 338 k-points, light settings) to 5.1 min (16 atoms, 8×8×8 k-mesh) on 4 vCPUs, summing to 13 min.", "r²SCAN+rVV10 single point (16 atoms, 108 k-points, spin-polarised, light settings): 24 s on 16 vCPUs (AMD EPYC).", "r²SCAN+rVV10 relaxation, 2 runs (4 atoms, spin-polarised, 4 steps): 19 s (392 k-points) and 62 s (2,048 k-points) on 4 vCPUs (Intel Xeon 6975P-C).", "r²SCAN+rVV10 single point with band energies (8 atoms, 1,024 k-points, bands at 111 k-points, spin-polarised): 5 s on one H100 GPU.", "r²SCAN+rVV10 single point with density of states (8 atoms, 98 k-points, 784-point k-mesh for the density of states, spin-polarised): 33 s on 4 vCPUs (AMD EPYC 9R45).", "r²SCAN+rVV10+SOC single point with density of states (8 atoms, 98 k-points, 784-point k-mesh for the density of states): 57 s on 4 vCPUs (AMD EPYC 9R45).", "Together these used 70 vCPU-minutes and 5 s of an H100."]}}